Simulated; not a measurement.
{"series": "Knocking Si, kicked without its ligands, off α-quartz SiO₂(0001) with 9.7 geminal silanols per nm², along the normal, after a modification (OH replaced by Cl)", "what_changes": "the coverage, and with it the site", "about": "These values are gathered from the members' own records, and the series may have further members that aren't given here. A pair of members is compared in the methods that have both. The methods disagree on it if two put it in opposite orders, each by more than any stated margin, and it's otherwise too close to tell if one is within that margin. Signs are counted likewise. A percentage is null where the mean size is within the margin. Agreement between methods doesn't show that they're right.", "quantities": [{"quantity": "the frozen removal energy, in eV", "methods_and_checks": ["In VASP, on few k-points. The energy to take the kicked atoms far away with every atom frozen, theirs and the slab's, as single points on the r²SCAN structure. The slab and the free atoms are each neutral, and each the lowest that a few starting spins led to. The other methods start from r²SCAN's electronic states, and only rVV10 has long-range dispersion. Nothing relaxes, so it's more than a desorption energy. It can't be measured."], "members": [{"member": "none: Si from atom 84, with 4 bonds to O", "note": "Its own record lists doubts.", "r²SCAN": 20.74, "r²SCAN+rVV10": 20.89, "PBEsol": 21.14, "RPBE": 19.24, "HSE06": 20.71}, {"member": "5 in the cell, or 3.5 per nm²: Si from atom 118, with 4 bonds to Cl and O", "note": "Its own record lists doubts.", "r²SCAN": 19.41, "r²SCAN+rVV10": 19.55, "PBEsol": 19.72, "RPBE": 17.95, "HSE06": 19.46}, {"member": "9 in the cell, or 6.3 per nm²: Si from atom 113, with 4 bonds to Cl and O", "note": "Its own record lists doubts.", "r²SCAN": 18.56, "r²SCAN+rVV10": 18.7, "PBEsol": 18.6, "RPBE": 17.04, "HSE06": 18.66}], "agreement": {"margin": 0.1, "all methods": {"on_each_member's_sign": {"agree": 3, "disagree": 0}, "on_each_pair's_order": {"agree": 3, "disagree": 0}}, "r²SCAN+rVV10 against r²SCAN": {"on_each_member's_sign": {"agree": 3, "disagree": 0}, "on_each_pair's_order": {"agree": 3, "disagree": 0}, "mean_difference": 0.143, "mean_absolute_difference_as_percent_of_the_mean_size": 0.7, "mean_absolute_difference_in_changes_between_members_as_percent_of_their_mean_size": 0.5}, "PBEsol against r²SCAN": {"on_each_member's_sign": {"agree": 3, "disagree": 0}, "on_each_pair's_order": {"agree": 3, "disagree": 0}, "mean_difference": 0.25, "mean_absolute_difference_as_percent_of_the_mean_size": 1.3, "mean_absolute_difference_in_changes_between_members_as_percent_of_their_mean_size": 16.5}, "RPBE against r²SCAN": {"on_each_member's_sign": {"agree": 3, "disagree": 0}, "on_each_pair's_order": {"agree": 3, "disagree": 0}, "mean_difference": -1.49, "mean_absolute_difference_as_percent_of_the_mean_size": 7.6, "mean_absolute_difference_in_changes_between_members_as_percent_of_their_mean_size": 2.8}, "HSE06 against r²SCAN": {"on_each_member's_sign": {"agree": 3, "disagree": 0}, "on_each_pair's_order": {"agree": 3, "disagree": 0}, "mean_difference": 0.04, "mean_absolute_difference_as_percent_of_the_mean_size": 0.3, "mean_absolute_difference_in_changes_between_members_as_percent_of_their_mean_size": 6.0}}}]}